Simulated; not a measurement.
{"formula": "ZrMnGe2", "space_group": "P4/nmm", "property": "altermagnetism and spin splitting", "method": {"name": "r²SCAN", "program": "dft", "known_error": "Its classing of a given order agreed with a second analysis for all 137 antiferromagnets in our tests, so it is as sure as the calculated order and structure."}, "notes": ["In the calculated order, spins are opposed in all of the Mn–Mn pairs at 2.71 Å and in none at 3.83 Å. The real crystal's pattern can be another.", "The remaining notes are on the crystal's structure and ground state.", "r²SCAN can give a metal moments that are too large, or that the real one lacks, and can choose the wrong order."], "values": {"is_altermagnet": false, "largest_spin_moment_within_a_sphere_μB": 3.52}, "structure": {"origin_choice": 2, "cell": {"a": 3.827, "c": 9.411}, "sites": [["Zr", "2c", 0.25, 0.25, 0.2694], ["Mn", "2a", 0.75, 0.25, 0], ["Ge", "2b", 0.75, 0.25, 0.5], ["Ge", "2c", 0.25, 0.25, 0.8197]], "relaxed_in": "r²SCAN", "starting_structure": "a calculated one from the Alexandria database"}, "ground_state": {"method": "r²SCAN", "program": "dft", "energy_above_hull_meV_per_atom": 5, "magnetic_order": "antiferromagnetic"}, "notes_on_the_results": {"notes": ["It isn't an altermagnet, since an inversion takes one spin's atoms to the other's, which makes the two spins' bands the same at every k-point. None of the orders that were searched is one."]}}